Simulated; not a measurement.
{"property": "how strain changes a point defect's energies", "host": "rock-salt TiN", "formula": "TiN", "defect": "Ga on a site of Ti", "symbol": "Ga_Ti", "method": "Plane-wave PAW DFT, in a supercell of 128 sites with 6×6×6 k-points, Methfessel–Paxton smearing of 0.2 eV and the defect's own symmetry, at 0 K and without vibrations, dispersion or spin–orbit coupling. It started on that site and was rattled and relaxed, and no other site was searched. PBEsol relaxed the atoms to 0.005 eV/Å without strain, and to 0.01 at each strain of the series. r²SCAN and RPBE each moved the atoms again, without strain. Each method has its own lattice and elastic constants, and its cutoff's middle is 510 eV in PBEsol, 570 eV in r²SCAN and 510 eV in RPBE. Each relaxed cell was searched for lower electronic states of that symmetry. A strained one starts from the unstrained structure and magnetic order, so another form may come lower under strain. Dipoles come from the stress less the perfect supercell's, averaged over the defect's own symmetry.", "known_error": "On about 4×4×4 k-points the main method (PBEsol, or RPBE in Fe, Co and Ni) missed 63 measured volumes of solutes and vacancies in elemental metals by just over 25% of their mean size on average, with every clear sign right, which narrowly fails a mark that was set beforehand. It was worst in iron and for both vacancies that were checked, whose contractions came out about twice the measured ones. No compound was checked. The series' departures from straight lines depend on the k-mesh, and are unsure.", "definitions": "Strain and stress are positive in tension. The conventional cell's a lies along x and its b in the plane of x and y, and tensors are listed as xx, yy, zz, yz, xz and xy. The elastic dipole is minus the formation energy's slope in the strain, with the atoms' chemical potentials fixed. The relaxation volume is that energy's slope in the pressure, where 1 Å³ is 6.24 meV/GPa. It's the crystal's change of volume at a fixed number of sites. An atom's listed neighbours are only its nearest, and may leave out bonds that are over about a tenth longer. Under biaxial strain the crystal is a film on the named plane with a free face, and under uniaxial stress a bar along the named direction with free sides, both by linear elasticity.", "notes": [], "host_crystal": {"space_group": "Fm-3m", "a_b_c_Å": {"PBEsol": [4.204, 4.204, 4.204], "r²SCAN": [4.232, 4.232, 4.232], "RPBE": [4.274, 4.274, 4.274]}, "volume_per_atom_Å3": {"PBEsol": 9.29, "r²SCAN": 9.47, "RPBE": 9.76}, "bulk_modulus_GPa": {"PBEsol": 301, "r²SCAN": 296, "RPBE": 262}, "elastic_constants_in_PBEsol_GPa": {"C11": 644, "C12": 129, "C44": 173}}, "structure_in_PBEsol": {"point_group_within_0.04_Å": "m-3m", "in_words": "One Ga has 6 N at 2.08 Å, and lies on a site of Ti, which in the perfect crystal has 6 neighbours at a mean 2.10 Å.", "nearest_atoms_Å": ["Ga 0.00 0.00 0.00", "N 2.08 0.00 0.00", "N 0.00 0.00 -2.08", "N 0.00 0.00 2.08", "N 0.00 -2.08 0.00", "N 0.00 2.08 0.00", "N -2.08 0.00 0.00"]}, "Bader_charges_and_volumes_in_PBEsol": "Ga +1.63 e and 7.5 Å³; the perfect host's N -1.73 e and 10.8 Å³; the perfect host's Ti +1.73 e and 7.8 Å³", "elastic_dipole_eV": {"PBEsol": [1.6, 1.6, 1.6, 0.0, 0.0, 0.0], "r²SCAN": [0.9, 0.9, 0.9, 0.0, 0.0, 0.0], "RPBE": [1.8, 1.8, 1.8, 0.0, 0.0, 0.0]}, "relaxation_volume_Å3": {"PBEsol": 0.8, "r²SCAN": 0.5, "RPBE": 1.1}, "slopes_of_the_formation_energy": {"meV_per_%_of_biaxial_strain": {"(0 0 1)": {"PBEsol": -25, "r²SCAN": -14, "RPBE": -27}}, "meV_per_%_of_strain_under_uniaxial_stress": {"[1 0 0]": {"PBEsol": -10, "r²SCAN": -6, "RPBE": -11}}}, "agreement_of_the_methods": "Each of the defect's volumes and slopes has 3 methods. Of the 3 that aren't close to zero, they agree on every sign, and their range is a median 47% of the largest size.", "series_in_PBEsol": {"hydrostatic_pressure": {"volume_change_%": [-1.5, 0.0, 1.5], "pressure_GPa": [4.67, 0.0, -4.36], "defect": {"change_in_formation_energy_meV": [23, 0, -24], "mean_distance_from_Ga_to_its_6_nearest_N_Å": [2.071, 2.082, 2.093]}}, "biaxial_strain_on_(0 0 1)": {"strain_%": [-2.0, -1.0, 0.0, 1.0, 2.0], "stress_GPa": [-16.43, -7.69, 0.0, 6.76, 12.67], "volume_change_per_unit_strain": 1.6, "defect": {"change_in_formation_energy_meV": [24, 19, 0, -31, -75], "mean_distance_from_Ga_to_its_6_nearest_N_Å": [2.058, 2.07, 2.082, 2.094, 2.107]}}, "uniaxial_stress_along_[1 0 0]": {"strain_%": [-1.0, 0.0, 1.0], "stress_GPa": [-6.35, 0.0, 5.67], "volume_change_per_unit_strain": 0.67, "defect": {"change_in_formation_energy_meV": [7, 0, -14], "mean_distance_from_Ga_to_its_6_nearest_N_Å": [2.077, 2.082, 2.087]}}}, "run_times": ["PBEsol relaxation, in the DFT code (128 atoms): 49 s on 32 vCPUs (Intel Xeon).", "PBEsol relaxation and search for lower states of the perfect supercell, in the DFT code (128 atoms): 64 s on 32 vCPUs (AMD EPYC).", "PBEsol relaxation and search for lower states, in the DFT code (128 atoms): 172 s on 32 vCPUs (AMD EPYC).", "PBEsol relaxations and searches for lower states under strain of the perfect supercell, in the DFT code, 3 runs (128 atoms): 137 to 483 s each on 32 vCPUs (AMD EPYC).", "PBEsol relaxations and searches for lower states under strain, in the DFT code, 3 runs (128 atoms): 509 to 1,193 s each on 32 vCPUs (AMD EPYC 9755, Intel Xeon).", "r²SCAN relaxation and search for lower states of the perfect supercell, in the DFT code (128 atoms): 95 s on 32 vCPUs (AMD EPYC).", "r²SCAN relaxation and search for lower states, in the DFT code (128 atoms): 530 s on 32 vCPUs (Intel Xeon).", "RPBE relaxation and search for lower states of the perfect supercell, in the DFT code (128 atoms): 60 s on 32 vCPUs (AMD EPYC).", "RPBE relaxation and search for lower states, in the DFT code (128 atoms): 458 s on 32 vCPUs (Intel Xeon)."]}